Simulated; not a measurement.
{"formula": "ScPO4", "space_group": "P6_422", "property": "refractive index and optical absorption", "method": {"name": "r²SCAN by independent particles, moved to HSE06's gap, without excitons, local fields, phonons or spin–orbit coupling", "program": "dft", "known_error": "In our tests on 54 crystals with direct gaps over 1.2 eV, it missed the refractive index measured below the gap by 3% on average, while Abbe numbers were about a quarter too high, and absorption near the edge was often only half the measured."}, "notes": ["The onsets share the error of HSE06's gap. In our tests on 19 crystals other than halides to which it gave over 6 eV, HSE06 missed the measured gap, mostly an edge of absorption, by 0.65 eV on average, and was usually too narrow.", "The remaining notes are on the crystal's structure and ground state.", "The gap in r²SCAN is typically 20 to 30% too narrow, by our tests."], "structure": {"cell": {"a": 5.501, "c": 12.234}, "sites": [["Sc", "3c", 0.5, 0, 0], ["P", "3d", 0.5, 0, 0.5], ["O", "12k", 0.1842, 0.4297, 0.7612]], "relaxed_in": "r²SCAN", "starting_structure": "a calculated one from the Open Quantum Materials Database"}, "values": {"refractive_index_at_long_wavelengths": 1.54, "electronic_permittivity": 2.36, "refractive_index_at_589_nm": 1.55, "refractive_index_at_589_nm_by_polarisation": {"across c": 1.55, "along c": 1.56}, "birefringence_at_long_wavelengths": 0.011, "birefringence_at_589_nm": 0.012, "abbe_number": 49, "onset_of_direct_absorption_at_1_per_μm_eV": 6.96, "onset_above_band_gap_eV": 0.1, "onset_of_direct_absorption_at_10_per_μm_eV": 7.02, "direct_absorption_at_589_nm_per_μm": 0, "efficiency_of_an_ideal_solar_cell_0.5_μm_thick_by_direct_absorption_percent": 0.0}, "ground_state": {"method": "r²SCAN", "program": "dft", "energy_above_hull_meV_per_atom": 156, "magnetic_order": "none"}, "notes_on_the_results": {"notes": ["Every transition is moved up by 1.13 eV, which makes the least direct gap 6.86 eV, as in HSE06. That is also its band gap.", "The transition across r²SCAN's least direct gap, at Γ, is weak: its Kane energy 2|p|²/m is 0.16 eV, as a mean over polarisations (0.24 across c and 0.00 along c). That is summed over the 2 transitions within about 0.03 eV of the lowest. The first transition at that point whose mean Kane energy is 1 eV or more lies 0.24 eV higher.", "The polarisations' onsets lie close together: their spread, from where one reaches 1 per μm to where all do, is 0.03 eV.", "Up to 14 eV, the mean ε₂, smoothed by 0.1 eV, has peaks of 2.7 at 7.5 eV, 2.7 at 9.5 eV and 2.7 at 12.7 eV.", "The remaining notes are on the crystal's structure and ground state.", "The crystal lies 156 meV per atom above another structure of this formula, a measured one (COD 9001949) in space group I4_1/amd."]}, "run_times": {"this_property": ["HSE06 single point with band energies (18 atoms, 32 k-points, bands at 3 k-points): 44 s on 16 vCPUs (AMD EPYC).", "r²SCAN single point with independent-particle optics (18 atoms, 75 k-points, 144 bands, k·p interpolation between the k-points): 47 s on 4 vCPUs (AMD EPYC).", "r²SCAN single point with independent-particle optics (18 atoms, 75 k-points, 1 k-point for the optics, 58 empty bands): 15 s on 4 vCPUs (AMD EPYC).", "Together these used 16 vCPU-minutes."]}}